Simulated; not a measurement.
{"formula": "Ba8AgGa2", "space_group": "C2/m", "property": "magnetic ordering temperature, exchange couplings and magnons", "method": {"name": "r²SCAN linear response, with a classical Monte Carlo", "program": "The DFT code and UppASD 6.0.2"}, "notes": ["The spins are turned slightly, with all the electrons free to relax, and the energy is mapped on E = −Σ J e·e over pairs of unit vectors, so a positive J favours parallel spins.", "The response is on a k-mesh of 100 points, with 232 empty bands and a smearing of 0.1 eV.", "The model leaves out anisotropy, which can hold a collinear order against a small gain.", "The Curie–Weiss temperature is much rougher than an ordering temperature, and can have the wrong sign where couplings compete.", "A coupling's neighbours are the number of such pairs that an atom of its first site has, on average.", "An element's sites are numbered as they come in the structure.", "The remaining notes are on the crystal's structure and ground state.", "r²SCAN can give a metal moments that are too large, or that the real one lacks, and can choose the wrong order."], "caution": "Some of these results are doubtful; see the notes after them.", "structure": {"cell": {"a": 21.624, "b": 5.703, "c": 8.143, "beta": 102.56}, "sites": [["Ba", "4i", 0.0944, 0, 0.438], ["Ba", "4i", 0.1683, 0, 0.9676], ["Ba", "4i", 0.2875, 0, 0.6743], ["Ba", "4i", 0.4555, 0, 0.1985], ["Ag", "2a", 0, 0, 0], ["Ga", "4i", 0.3075, 0, 0.277]], "relaxed_in": "r²SCAN", "starting_structure": "a calculated one from the Alexandria database"}, "values": {"curie_temperature_K": null, "mean_field_temperature_K": null, "curie_weiss_temperature_K": -2.4, "model_keeps_the_order": false, "magnon_bandwidth_meV": null, "mean_spins_within_spheres_μB": {"Ba1": 0.03, "Ba3": 0.04, "Ba4": 0.05, "Ga": 0.04}, "chief_couplings": [{"pair": "Ba3–Ga", "distance_Å": 3.36, "neighbours": 1, "spins": "opposed", "J_meV": -0.37}, {"pair": "Ba3–Ga", "distance_Å": 3.59, "neighbours": 2, "spins": "opposed", "J_meV": -0.73}, {"pair": "Ba3–Ga", "distance_Å": 4.83, "neighbours": 1, "spins": "opposed", "J_meV": -0.62}, {"pair": "Ba4–Ga", "distance_Å": 3.4, "neighbours": 1, "spins": "parallel", "J_meV": 0.25}, {"pair": "Ba1–Ga", "distance_Å": 3.98, "neighbours": 2, "spins": "parallel", "J_meV": -0.12}, {"pair": "Ba1–Ga", "distance_Å": 5.06, "neighbours": 1, "spins": "parallel", "J_meV": -0.21}, {"pair": "Ba3–Ba3", "distance_Å": 4.1, "neighbours": 2, "spins": "parallel", "J_meV": 0.34}, {"pair": "Ba3–Ba3", "distance_Å": 8.14, "neighbours": 2, "spins": "parallel", "J_meV": 0.52}, {"pair": "Ba1–Ba4", "distance_Å": 4.41, "neighbours": 2, "spins": "parallel", "J_meV": 0.9}, {"pair": "Ba3–Ba4", "distance_Å": 9.64, "neighbours": 1, "spins": "opposed", "J_meV": -1.78}]}, "ground_state": {"method": "r²SCAN", "program": "dft", "energy_above_hull_meV_per_atom": 10, "magnetic_order": "ferrimagnetic", "kind_of_order_is_decided_in_this_method": false}, "notes_on_the_results": {"notes": ["No d or f shell in it has a moment of over 0.25 μB, so the model takes the atoms with the largest moments for its spins. Such moments needn't act as rigid spins, so its temperatures may be far off.", "In this calculation it is a metal.", "All of one atom's couplings add up to: Ba1 +2.25, Ba3 +8.06, Ba4 +5.23, Ga +2.57 meV. In such a sum each counts as positive where it favours this order. The model fades them out between 7 and 14 Å, and each sum is of the faded ones, though the chief couplings are given whole. Couplings that aren't listed change these sums markedly. In the model, parallel spins lie 2.4 meV per spin above this order, with the structure held.", "Cooled in UppASD, the model ends in another collinear order, 0.10 meV per spin below this order. That gain is 4.7% of the cooled state's energy. In that state the Ba1–Ga pairs at 5.06 Å that are parallel in this order have a mean cosine of −1.00, and the Ba4–Ga pairs at 8.32 Å that are parallel in this order have a mean cosine of −1.00.", "In a classical Monte Carlo (UppASD) the cooled state orders at 15 K, against 21 K in mean field. Since that state isn't the collinear order that was calculated, neither of its temperatures is given as a value. Moments this small change their size as they turn, which the model leaves out, so the temperatures may be wrong by a factor of two or more. In a ferrimagnet the Curie–Weiss temperature describes only the susceptibility far above the transition, and says little about the transition itself.", "The remaining notes are on the crystal's structure and ground state.", "The magnetic order is undecided, since a rougher run with opposed spins, which are slight within the atomic spheres, ended near or below parallel spins and wasn't followed up.", "A distortion to a lower symmetry shifts atoms by up to 0.02 Å, which is averaged out in the structure that is given."]}, "run_times": {"this_property": ["r²SCAN single point (22 atoms, 18 k-points, spin-polarised, light settings): 37 s on 16 vCPUs (AMD EPYC).", "r²SCAN single point with exchange couplings (22 atoms, 100 k-points, spin-polarised): 2.1 h on 32 vCPUs (AMD EPYC).", "UppASD, classical Heisenberg Monte Carlo temperature scan with the model's ground state (10 spins and 554 couplings per cell, supercells of some thousands of spins): 67 s on 16 vCPUs (AMD EPYC).", "Together these used 69 vCPU-hours."]}}